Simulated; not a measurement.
{"formula": "TlCdAsBr6", "space_group": "P312", "property": "spin–orbit splittings at the band edges", "method": {"name": "r²SCAN with spin–orbit coupling", "program": "dft", "known_error": "In our tests on 11 semiconductors with no atom heavier than tellurium, r²SCAN's split-off energies were typically 5% under the measured ones (in Carrier and Wei, arXiv:cond-mat/0403409), while its gaps are usually too narrow, and its spin splittings have had only one test against measurement (Sakano et al., arXiv:1205.3005)."}, "notes": ["The bands, and so the gap, were made self-consistent with spin–orbit coupling, with no atom moved.", "Coordinates of k are in the reciprocal axes of the conventional cell.", "The remaining notes are on the crystal's structure and ground state.", "Without spin–orbit coupling, the gap in r²SCAN+rVV10 of a halide of Tl or Pb is typically about 10% too narrow.", "With spin–orbit coupling a gap in r²SCAN+rVV10 is usually too narrow, so it needn't be nearer the real one than the gap without."], "values": {"r²SCAN_gap_without_the_coupling_eV": 2.6, "r²SCAN_gap_with_the_coupling_eV": 2.46, "valence_top_at": "near k = (0, 0, 0.06)", "conduction_bottom_at": "near k = (0, 0, 0.48)", "valence_spin_splitting_meV": 37, "valence_spin_splitting_coefficient_α_eV_Å": 0.33, "conduction_spin_splitting_meV": 15, "conduction_spin_splitting_coefficient_α_eV_Å": 0.39}, "structure": {"cell": {"a": 6.989, "c": 7.033}, "sites": [["Tl", "1a", 0, 0, 0], ["Cd", "1d", "1/3", "2/3", 0.5], ["As", "1f", "2/3", "1/3", 0.5], ["Br", "6l", 0.3754, 0.0117, 0.7234]], "relaxed_in": "r²SCAN+rVV10", "starting_structure": "a calculated one from the Alexandria database"}, "ground_state": {"method": "r²SCAN+rVV10", "program": "dft", "energy_above_hull_meV_per_atom": 61, "magnetic_order": "none"}, "notes_on_the_results": {"notes": ["Without the coupling, neither edge is a threefold level that lies clear of the other bands, so no split-off energy is given.", "Spins at the valence edge: the band's two branches lie 37 meV apart. The edge lies 0.056 Å⁻¹ from Γ, where time reversal makes them meet, and 9.6 meV higher than the band there. Near Γ they part by 2αk, with a linear coefficient α of 0.33 eV Å along [0 0 1] and 0.25 across it. The spins point towards the point or away from it, in a radial pattern, one way where k lies along [0 0 1] and the other way where it lies across that. Their component along any one axis makes up at most 46% of their squared length, with each direction of k weighted by its splitting squared. Rashba's pattern makes up 0% of the spins' squared length, with the same weights.", "Spins at the conduction edge: the band's two branches lie 15 meV apart. The edge lies 0.019 Å⁻¹ from A, where time reversal makes them meet, and 4.6 meV lower than the band there. Near A they part by 2αk, with a linear coefficient α of 0.39 eV Å along [0 0 1] and 0.08 across it. The spins keep mostly to one axis, along [0 0 1]. Their component along it makes up 100% of their squared length, with each direction of k weighted by its splitting squared. But the spin–orbit field that splits the branches keeps less to one axis than the spins do, since they follow it more fully along some axes than along others. The field's share, which is the largest α² over the sum of α² along α's three principal axes, is 93%, and counts as the overall share. Rashba's pattern makes up 0% of the spins' squared length, with the same weights."]}, "run_times": {"this_property": ["r²SCAN single point, 2 runs (9 atoms): 12 s (4×4×4 k-mesh) and 22 s (150 k-points) on 4 vCPUs (Intel Xeon).", "r²SCAN single point with band energies, 3 runs (9 atoms, 4×4×4 k-mesh): from 17 s (bands at 21 k-points) to 35 s (bands at 43 k-points) on 4 vCPUs (Intel Xeon), summing to 81 s.", "r²SCAN+SOC single point with band energies (9 atoms, 4×4×4 k-mesh, with a search for the band edges over many further k-points): 35 s on 16 vCPUs (Intel Xeon).", "Together these used 17 vCPU-minutes."]}}